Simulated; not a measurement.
{"formula": "CuAu9In2", "space_group": "P4/mmm", "property": "Mössbauer parameters", "of": {"nucleus": "197Au"}, "method": {"name": "r²SCAN", "program": "dft", "known_error": "Those of linear gold(I) were 11 to 38% too small, and those of square-planar gold(III) up to 1.9 mm/s off, most of all where the measured one is near zero."}, "notes": ["Spin–orbit coupling is left out, which can move the gradients at and beside Au and In. In our tests it moved some heavy elements' by next to nothing, and Bi's in Bi₂Se₃ by over half."], "caution": "Some of these results are doubtful; see the notes after them.", "values": {"sites": {"Au1": {"isomer_shift_mm_per_s": null, "quadrupole_splitting_mm_per_s": -0.25, "Vzz_1e21_V_per_m2": -2.4, "asymmetry": 0, "Vzz_axis": "along c"}, "Au2": {"isomer_shift_mm_per_s": null, "quadrupole_splitting_mm_per_s": -0.87, "Vzz_1e21_V_per_m2": -8.18, "asymmetry": 0.08, "Vzz_axis": "at right angles to c"}, "Au3": {"isomer_shift_mm_per_s": null, "quadrupole_splitting_mm_per_s": -0.9, "Vzz_1e21_V_per_m2": -8.49, "asymmetry": 0, "Vzz_axis": "along c"}, "Au4": {"isomer_shift_mm_per_s": null, "quadrupole_splitting_mm_per_s": -0.82, "Vzz_1e21_V_per_m2": -7.7, "asymmetry": 0.04, "Vzz_axis": "at right angles to c"}}}, "structure": {"cell": {"a": 4.158, "c": 12.251}, "sites": [["Cu", "1a", 0, 0, 0], ["Au", "1c", 0.5, 0.5, 0], ["Au", "2e", 0, 0.5, 0.5], ["Au", "2h", 0.5, 0.5, 0.3271], ["Au", "4i", 0, 0.5, 0.1553], ["In", "2g", 0, 0, 0.3263]], "relaxed_in": "r²SCAN", "starting_structure": "a calculated one from the Alexandria database"}, "ground_state": {"method": "r²SCAN", "program": "dft", "energy_above_hull_meV_per_atom": 25, "magnetic_order": "none"}, "notes_on_the_results": {"notes": ["The parameters are for atoms at rest. Velocities are for the γ ray of 77.3 keV. The splitting has the sign of eQVzz, for the ground level's tabulated quadrupole moment Q of +547 mb (Stone, IAEA, INDC(NDS)-0833, 2021). A site's number counts its element's sites in the structure's order.", "At Au1 the isomer shift comes out as −0.07 mm/s.", "At Au1, a coarser mesh of k-points changes the quadrupole splitting by 0.03 mm/s.", "At Au2 the isomer shift comes out as +0.04 mm/s.", "At Au3 the isomer shift comes out as +0.21 mm/s.", "At Au4 the isomer shift comes out as +0.09 mm/s.", "By Löwdin's projections in the DFT code, Au2's d orbitals hold 9.73 electrons, and dxy + dx²−y² − (dxz + dyz)/2 − dz² is −0.03, with z along the axis of Vzz; Au3's d orbitals hold 9.72 electrons, and dxy + dx²−y² − (dxz + dyz)/2 − dz² is −0.04, with z along the axis of Vzz; Au4's d orbitals hold 9.74 electrons, and dxy + dx²−y² − (dxz + dyz)/2 − dz² is −0.01, with z along the axis of Vzz. These counts move charge from anions to cations, so they compare only between sites with like neighbours, and to about 0.03 electron. A positive imbalance makes Vzz more positive, but uneven p orbitals, which aren't counted, often outweigh it.", "The isomer shift is against a source in Pt, from the density at the nucleus by a straight line that is fitted to the measured shifts of 12 sites. It misses those by nearly a fifth of their range, so the shift isn't given as a value."]}, "run_times": {"this_property": ["r²SCAN single point with electric field gradients (12 atoms, 968 k-points): 1.7 min on 4 vCPUs (Intel Xeon).", "r²SCAN single point with electric field gradients on a coarser k-mesh as a check (12 atoms, 432 k-points): 52 s on 4 vCPUs (Intel Xeon).", "r²SCAN single point (12 atoms, 432 k-points): 39 s on 4 vCPUs (AMD EPYC).", "Together these used 13 vCPU-minutes."]}}